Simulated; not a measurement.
{"formula": "Mg4Se3S", "space_group": "Pmn2_1", "property": "electronic permittivity and Born charges", "method": {"name": "HSE06 perturbation theory, with the ions held, on the structure from r²SCAN+rVV10", "program": "dft", "known_error": "In our tests of HSE06 on 19 crystals without moments, the electronic permittivity was typically 2% from the measured one, and at worst 35% too low."}, "notes": ["Those differ slightly, which adds to the error of any difference between the runs, and can by itself fail a check.", "The indices and the reflectance, at normal incidence, hold well below the gap and above the vibrations, and the polarisability is by Clausius and Mossotti's relation. A single permittivity is a mean over directions, and the single index and the reflectance follow from the mean electronic permittivity. The principal indices are listed lowest first, and the birefringence is their spread.", "Tensors have x along a and y in the plane of a and b, and a Born tensor is that of the atom at its site's listed position, with a row for each direction of the field. An element's sites are numbered in the structure's order.", "The structure's stability wasn't tested in HSE06.", "The remaining notes are on the crystal's structure and ground state.", "The gap in r²SCAN+rVV10 is typically 20 to 30% too narrow, by our tests."], "caution": "Some of these results are doubtful; see the notes after them.", "structure": {"cell": {"a": 8.323, "b": 7.207, "c": 6.699}, "sites": [["Mg", "2a", 0, 0.1541, 0], ["Mg", "2a", 0, 0.8302, 0.4823], ["Mg", "4b", 0.2429, 0.6712, 0.0006], ["Se", "2a", 0, 0.163, 0.6161], ["Se", "4b", 0.2492, 0.3322, 0.1167], ["S", "2a", 0, 0.8316, 0.1162]], "relaxed_in": "r²SCAN+rVV10", "starting_structure": "a calculated one from the Alexandria database"}, "values": {"electronic_permittivity": 4.1, "refractive_index": 2.03, "principal_refractive_indices": [2.016, 2.019, 2.043], "birefringence": 0.027, "reflectance_below_the_gap": 0.115, "electronic_polarisability_Å3_per_formula_unit": 24.4, "electronic_permittivity_tensor": [[4.07, 0, 0], [0, 4.07, 0], [0, 0, 4.17]], "born_charges_e": [{"site": "Mg1", "mean": 1.92, "tensor": [[1.88, 0, 0], [0, 1.88, 0.02], [0, 0.01, 1.99]]}, {"site": "Mg2", "mean": 1.89, "tensor": [[1.89, 0, 0], [0, 1.91, 0], [0, 0, 1.88]]}, {"site": "Mg3", "mean": 1.92, "tensor": [[1.89, 0.02, 0.01], [0.01, 1.89, -0.01], [0.01, 0, 1.99]]}, {"site": "Se1", "mean": -1.87, "tensor": [[-1.86, 0, 0], [0, -1.84, -0.03], [0, 0, -1.92]]}, {"site": "Se2", "mean": -1.87, "tensor": [[-1.84, -0.04, 0.02], [0, -1.85, -0.02], [-0.01, 0, -1.93]]}, {"site": "S", "mean": -2.04, "tensor": [[-2.02, 0, 0], [0, -2.01, 0], [0, 0.01, -2.07]]}]}, "ground_state": {"method": "r²SCAN+rVV10", "program": "dft", "energy_above_hull_meV_per_atom": 29, "magnetic_order": "none"}, "notes_on_the_results": {"notes": ["The field's k-mesh was a little too coarse. So HSE06's response is corrected by two thirds of the change that r²SCAN shows from that mesh to a converged one, since HSE06's electronic permittivity changed by about that share in our tests. Uncorrected, the mean electronic permittivity is 4.02.", "The remaining notes are on the crystal's structure and ground state.", "Learned potentials relaxed some other structures of this formula and put them higher, and DFT didn't calculate them, so one may still be lower."]}, "run_times": {"this_property": ["HSE06 single point (16 atoms, 8 k-points): 13 s on 16 vCPUs (AMD EPYC).", "HSE06 DFPT permittivity and Born charges with their ground state (16 atoms, 8 k-points): 7.7 min on 16 vCPUs (AMD EPYC).", "r²SCAN DFPT permittivity and Born charges with their ground state (16 atoms, 8 k-points): 96 s on 4 vCPUs (AMD EPYC).", "r²SCAN DFPT permittivity and Born charges with their ground state (16 atoms, 24 k-points, further k-points of its own for the field's response): 23 s on 16 vCPUs (AMD EPYC).", "Together these used 2.3 vCPU-hours."]}}